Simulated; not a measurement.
{"formula": "CsBe2PH2", "space_group": "Cmcm", "property": "Bader charges", "method": {"name": "r²SCAN, with Bader's analysis of the density", "program": "our DFT code", "known_error": "In our tests on over 100 crystals, our DFT code's and VASP's mean charges of an element differed by 0.01 e in the median, and by about 0.3 e at most, in perchlorates, where our DFT code's match a calculation with all the electrons."}, "notes": ["A Bader charge is not an oxidation state: in a salt it's usually smaller, and in an alloy it also counts how the atoms share the space.", "Our own script averages the atoms' charges, and gives any maximum of the density on a bond between two like atoms of a non-metal or metalloid to those atoms.", "The remaining notes are on the crystal's structure and ground state.", "The gap in r²SCAN is typically 20 to 30% too narrow, by our tests."], "structure": {"cell": {"a": 7.384, "b": 13.196, "c": 4.383}, "sites": [["Cs", "4c", 0, 0.1755, 0.25], ["Be", "8e", 0.345, 0, 0], ["P", "4c", 0, 0.612, 0.25], ["H", "8g", 0.2241, 0.9573, 0.25]], "relaxed_in": "r²SCAN", "starting_structure": "a calculated one from the Alexandria database"}, "values": {"mean_charges_e": {"Cs": 0.8, "Be": 1.63, "P": -2.31, "H": -0.87}, "mean_basin_volumes_Å3": {"Cs": 39.3, "Be": 2.1, "P": 37.6, "H": 12.8}}, "ground_state": {"method": "r²SCAN", "program": "our DFT code", "energy_above_hull_meV_per_atom": 0, "magnetic_order": "none"}, "run_times": {"this_property": ["Our DFT code, r²SCAN single point with Bader charges (12 atoms, 180 k-points): 11 s on 4 vCPUs (AMD EPYC)."]}}